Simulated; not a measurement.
{"formula": "Rb2OsBr4F2", "space_group": "C2/m", "property": "relaxed structure and formation energy", "method": {"name": "r²SCAN+rVV10", "program": "dft"}, "notes": ["A learned potential took the relaxation's first steps, and DFT finished it. No distortion of lower symmetry was looked for, except any that an order of spins or orbitals brings, so the crystal may be unstable against one.", "The values with spin–orbit coupling rest on a further run, with no atom moved and the spins started along c. All the others leave it out.", "The hull is built from a list of measured and predicted phases of these elements, in the same method. Most of those were relaxed by a learned potential and then loosely by DFT, which in a few left the potential's cell as it was.", "In our tests the cohesive energies of 22 transition metals missed by 0.4 eV per atom on average, and a compound carries its elements' errors in proportion.", "The formation energy is relative to bcc Rb, hcp Os, solid Br₂ and F₂ molecules.", "Our list of phases has no other structure of this formula, so none was compared.", "Its gap is called direct or indirect in the zone of the magnetic cell, which is twice as large as the crystal's primitive cell and folds its bands.", "Without a U, the gap in r²SCAN+rVV10 of a compound with moments on an open d shell can be several times too narrow.", "The magnetic orders were compared without spin–orbit coupling, which is strong on Os, and can change which is lowest.", "r²SCAN+rVV10 can choose the wrong magnetic order, or give one to a crystal that really has none."], "caution": "Some of these results are doubtful; see the notes after them.", "structure": {"cell": {"a": 11.827, "b": 7.356, "c": 7.308, "beta": 128.17}, "sites": [["Rb", "4i", 0.2507, 0, 0.6973], ["Os", "2a", 0, 0, 0], ["Br", "8j", 0.0339, 0.2404, 0.7947], ["F", "4i", 0.2015, 0, 0.2546]], "relaxed_in": "r²SCAN+rVV10", "before_relaxation": {"source": "a calculated one from the Alexandria database", "space_group": "C2/m", "cell": {"a": 12.123, "b": 7.712, "c": 7.292, "beta": 125.81}, "sites": [["Rb", "4i", 0.2554, 0, 0.7035], ["Os", "2a", 0, 0, 0], ["Br", "8j", 0.0349, 0.233, 0.7961], ["F", "4i", 0.1926, 0, 0.2465]]}}, "values": {"formation_energy_eV_per_atom": -1.569, "energy_above_hull_meV_per_atom": 8, "cohesive_energy_eV_per_atom": 3.56, "band_gap_eV": 0.98, "gap_is_direct": true, "least_direct_gap_eV": 0.98, "density_g_per_cm3": 4.78, "volume_Å3_per_atom": 27.77, "magnetic_order": "antiferromagnetic", "kind_of_order_is_decided_in_this_method": true, "net_moment_μB_per_formula_unit": 0.0, "formation_energy_with_spin_orbit_eV_per_atom": -1.572, "band_gap_with_spin_orbit_eV": 0.96, "dimensions_of_bonding": 3, "is_polar": false, "nearest_neighbours_Å": {"Os–F": 1.91, "Os–Br": 2.51, "Rb–F": 2.91}, "neighbours": {"Rb": "1 F at 2.91 Å and 8 Br (2 at 3.50, 2 at 3.52 and 4 at 3.53 Å)", "Os": "2 F at 1.91 Å (180° apart) and 4 Br at 2.51 Å [OsF₂Br₄ octahedron]", "Br": "1 Os at 2.51 Å and 4 Rb (1 at 3.50, 1 at 3.52 and 2 at 3.53 Å)", "F": "1 Os at 1.91 Å and 1 Rb at 2.91 Å"}, "lowest_mixture_of_other_formulas": [{"formula": "Rb2OsBr6", "space_group": "Fm-3m", "share_of_atoms": 0.667, "formation_energy_eV_per_atom": -1.087, "structure_is_by_analogy": true}, {"formula": "Rb2OsF6", "space_group": "P-3m1", "share_of_atoms": 0.333, "formation_energy_eV_per_atom": -2.556, "structure_is_by_analogy": true}], "energy_above_that_mixture_meV_per_atom": 8}, "notes_on_the_results": {"notes": ["By the formula's charges, its Os has four 5d electrons, and in an octahedron spin–orbit coupling usually leaves such an ion with no moment (J = 0). So the real crystal may well have no moments on Os, and no order of them. In our tests K₂OsBr₆ and Ba₂YIrO₆ kept their moments even with the coupling, though both are really non-magnetic (Warzanowski et al., doi:10.1103/PhysRevB.108.125120, 2023; and Hammerath et al., arXiv:1707.06027, 2017)."], "on_the_method": {"known_error": "On compounds with a large volume per atom in our tests, it missed measured formation enthalpies by 0.06 eV per atom and volumes by 1.7% on average. Its competing phases and elements may have used any of our builds. Put on one zero, their energies agreed within 0.13 meV per atom in nine of ten, but about one magnetic run in fifty ended in another state."}}, "run_times": {"relaxation_and_ground_state": ["The learned potential PET-MAD, first guess at the structure, which DFT may not use (9 atoms): 17 s on 4 vCPUs (AMD EPYC).", "r²SCAN+rVV10 single point, 3 runs (9 atoms): from 8 s (48 k-points, spin-polarised) to 12 s (72 k-points, light settings) on 4 vCPUs, summing to 30 s.", "r²SCAN+rVV10 single point, 12 runs (spin-polarised): from 4 s (9 atoms, 84 k-points, light settings) to 17 s (9 atoms, 192 k-points) on 16 vCPUs, summing to 1.9 min.", "r²SCAN+rVV10 relaxation (9 atoms, 4×4×4 k-mesh, spin-polarised, 6 steps): 11 s on 16 vCPUs (Intel Xeon).", "r²SCAN+rVV10 single point with band energies, 3 runs (18 atoms, spin-polarised): from 8 s (36 k-points, bands at 12 k-points) to 59 s (72 k-points, bands at 99 k-points) on 16 vCPUs, summing to 95 s.", "r²SCAN+rVV10+SOC single point with band energies (18 atoms, 36 k-points, bands at 12 k-points): 38 s on 16 vCPUs (Intel Xeon).", "Together these used 72 vCPU-minutes."]}}